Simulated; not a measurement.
{"material": "amorphous Ge₀.₇Ti₀.₃O₂ on 4H-SiC", "family": "amorphous insulators on GaN and silicon carbide", "design": {"channel": "4H-SiC", "host": "Ge", "guest": "Ti", "share": 0.3, "nitrogen": 0}, "what": "one cell of amorphous Ge₀.₇Ti₀.₃O₂", "formula": "Ti11Ge26O74", "method": "Quenched from the melt with the learned potential PET-MAD, which also gave the vibrations, and relaxed with its cell in r²SCAN (our DFT code). The gap with vibrations is from one snapshot, so its difference from the gap at rest is noisy. A gap is at Γ. It passes over one filled level for every 20 anions, and up to as many empty ones that are spread over fewer than ten atoms. The optical permittivity is from r²SCAN in VASP.", "check_against_measurements": {"summary": "Barriers for holes were compared with 18 photoemission values from three groups, mostly of simple oxides on GaN. A change of insulator within one group's values was 0.63 eV off, against 1.03 eV for predicting no change, but among the metal oxides alone it was hardly better than predicting no change. Barriers for electrons failed the same check (1.6 eV off, no better than no change), and oxynitrides, the interface's own dipole and the other properties are unchecked.", "properties": {"barrier for holes": {"bar": "missed, with an error in a change of 0.63 eV, where 0.5 was allowed and predicting no change gives 1.03", "least_change_taken_as_resolved": "0.65 eV"}}, "failed": {"barrier for electrons": "an error in a change of 1.63 eV, against a bar of 0.50 and 1.60 for predicting no change"}}, "known_limit": "Against 12 measured cases on GaN and SiC, ten of this method's conduction edges were within about 0.8 eV, as often high as low. MgO's was about 3 eV too low, and that of an oxide of Al and Ti 1.5 eV too high. So a change in the barrier for electrons between insulators was no better than predicting none.", "caveats": ["By our own rule, a cell is partly crystallised if its cations' strongest Bragg peak is over half a perfect crystal's. Glassy ones have 0.15 to 0.4 of it, and some lie between.", "The hybrid's gaps of these glasses can miss those of real films by about 2 eV either way. Silica's is 9.9 eV against a measured 8.9 (Afanas'ev and Stesmans, 2000), and MgO's barriers on GaN are 2.3 eV for holes and 0.1 for electrons, against a measured 1.2 and 2.8 (Supardan and colleagues, 2019)."], "quench_ps": 15.0, "partly_crystallised": false, "density_g_cm3": 3.41, "optical_permittivity_zz": 2.906, "gap_ev": {"r2scan": 4.247, "hse06": 5.386, "dielectric_dependent_pbe0": 7.346, "dielectric_dependent_pbe0_with_vibrations": 7.031}, "cations": {"Ge": {"anions_around": 4.038, "median_bond_angstrom": 1.746}, "Ti": {"anions_around": 4.545, "median_bond_angstrom": 1.827}}, "largest_force_left_ev_angstrom": 0.02, "structure_from_learned_potential": {"lattice_angstrom": [[12.05, 0.0, 0.0], [0.0, 12.05, 0.0], [0.0, 0.0, 12.05]], "sites_fractional": [["O", 0.571, 0.6519, 0.2043], ["O", 0.2302, 0.8576, 0.0758], ["O", 0.2993, 0.6779, 0.9346], ["Ge", 0.4435, 0.5844, 0.195], ["O", 0.6036, 0.64, 0.4426], ["Ti", 0.3412, 0.272, 0.7319], ["Ge", 0.1667, 0.4794, 0.6846], ["O", 0.7971, 0.5974, 0.2852], ["O", 0.7117, 0.8214, 0.3053], ["O", 0.5904, 0.5265, 0.9029], ["O", 0.5588, 0.5963, 0.6745], ["O", 0.5938, 0.8857, 0.5369], ["O", 0.0896, 0.3526, 0.331], ["O", 0.0165, 0.6253, 0.3669], ["O", 0.0543, 0.3937, 0.7159], ["Ti", 0.6077, 0.8493, 0.0093], ["Ge", 0.5175, 0.5721, 0.5379], ["Ti", 0.3174, 0.3803, 0.0744], ["O", 0.1514, 0.8244, 0.8276], ["Ti", 0.5801, 0.42, 0.0149], ["O", 0.6611, 0.3901, 0.7182], ["Ge", 0.6187, 0.2063, 0.3916], ["Ge", 0.8503, 0.6842, 0.6982], ["Ge", 0.6445, 0.5275, 0.7677], ["O", 0.4723, 0.2987, 0.0372], ["O", 0.3369, 0.7533, 0.7063], ["O", 0.1393, 0.0652, 0.0225], ["O", 0.7127, 0.3089, 0.353], ["Ge", 0.1126, 0.9406, 0.0889], ["O", 0.7363, 0.2114, 0.1367], ["O", 0.9533, 0.6342, 0.6093], ["O", 0.0164, 0.465, 0.9319], ["Ge", 0.2403, 0.7129, 0.8078], ["O", 0.3564, 0.1042, 0.9647], ["O", 0.0423, 0.2137, 0.8715], ["O", 0.6559, 0.082, 0.3269], ["Ti", 0.0152, 0.8688, 0.7843], ["O", 0.1983, 0.1435, 0.332], ["Ge", 0.4336, 0.3843, 0.3964], ["O", 0.298, 0.3463, 0.4309], ["O", 0.4929, 0.2626, 0.3423], ["Ge", 0.7215, 0.2975, 0.8096], ["O", 0.6009, 0.1146, 0.937], ["O", 0.7798, 0.5796, 0.7687], ["O", 0.1423, 0.508, 0.5449], ["Ti", 0.7331, 0.0868, 0.0569], ["Ge", 0.8683, 0.8561, 0.1084], ["Ge", 0.0712, 0.0729, 0.3194], ["Ge", 0.3302, 0.7578, 0.0525], ["O", 0.2902, 0.4124, 0.7128], ["O", 0.4218, 0.5008, 0.3102], ["O", 0.5145, 0.4296, 0.5077], ["Ti", 0.0646, 0.6304, 0.5092], ["O", 0.3786, 0.6114, 0.5263], ["Ge", 0.0679, 0.4666, 0.0681], ["Ge", 0.9927, 0.3004, 0.2358], ["O", 0.9327, 0.1184, 0.6579], ["O", 0.5104, 0.9084, 0.3114], ["O", 0.6586, 0.4309, 0.1446], ["O", 0.1718, 0.7339, 0.5328], ["O", 0.3651, 0.8381, 0.4793], ["O", 0.9239, 0.7761, 0.2151], ["O", 0.5212, 0.057, 0.7161], ["O", 0.7281, 0.1597, 0.765], ["Ge", 0.3127, 0.7352, 0.5637], ["Ge", 0.4723, 0.1858, 0.9424], ["O", 0.2504, 0.3003, 0.9645], ["O", 0.759, 0.7521, 0.6088], ["O", 0.868, 0.305, 0.8151], ["O", 0.7511, 0.7969, 0.0422], ["O", 0.6748, 0.3273, 0.9424], ["Ti", 0.6723, 0.6766, 0.3137], ["O", 0.44, 0.4928, 0.0797], ["Ge", 0.9332, 0.6362, 0.25], ["Ti", 0.9147, 0.1289, 0.8104], ["O", 0.4021, 0.2308, 0.6029], ["O", 0.6131, 0.914, 0.8793], ["O", 0.2926, 0.3116, 0.2023], ["O", 0.7401, 0.9608, 0.7172], ["O", 0.2446, 0.1676, 0.7776], ["O", 0.6245, 0.1844, 0.5349], ["O", 0.0878, 0.9594, 0.2322], ["Ti", 0.6459, 0.9502, 0.2583], ["O", 0.4633, 0.2652, 0.8204], ["O", 0.989, 0.0051, 0.8379], ["Ge", 0.9476, 0.0085, 0.5632], ["O", 0.9909, 0.8808, 0.0304], ["Ge", 0.7419, 0.3349, 0.2137], ["O", 0.2103, 0.4893, 0.0773], ["O", 0.9928, 0.5689, 0.1359], ["O", 0.468, 0.7986, 0.0303], ["O", 0.8104, 0.9842, 0.156], ["O", 0.8221, 0.9606, 0.5042], ["Ge", 0.6411, 0.0372, 0.7985], ["Ge", 0.7269, 0.8918, 0.5912], ["Ti", 0.214, 0.1576, 0.9276], ["Ge", 0.2196, 0.2865, 0.3265], ["O", 0.0073, 0.8976, 0.6371], ["Ge", 0.0047, 0.3522, 0.8435], ["O", 0.8763, 0.3845, 0.2299], ["O", 0.0362, 0.0355, 0.4531], ["O", 0.4426, 0.0525, 0.4833], ["O", 0.1594, 0.6017, 0.7621], ["O", 0.3356, 0.6785, 0.1751], ["O", 0.8224, 0.0919, 0.9443], ["Ge", 0.5019, 0.1284, 0.5914], ["O", 0.611, 0.9713, 0.1055], ["O", 0.968, 0.161, 0.2626], ["Ge", 0.4804, 0.9172, 0.4525], ["O", 0.05, 0.3255, 0.1051], ["O", 0.9079, 0.765, 0.8028]]}, "structure_after_r2scan": {"lattice_angstrom": [[11.893, 0.074, -0.119], [0.074, 12.409, 0.0], [-0.119, 0.0, 11.875]], "sites_fractional": [["O", 0.5699, 0.6388, 0.2088], ["O", 0.247, 0.8676, 0.077], ["O", 0.2959, 0.6772, 0.9415], ["Ge", 0.4395, 0.5779, 0.1941], ["O", 0.6258, 0.6279, 0.4464], ["Ti", 0.3413, 0.2794, 0.7349], ["Ge", 0.1628, 0.4798, 0.6918], ["O", 0.803, 0.6031, 0.2782], ["O", 0.6963, 0.8211, 0.3009], ["O", 0.5972, 0.5264, 0.9069], ["O", 0.5567, 0.5974, 0.6766], ["O", 0.5885, 0.8916, 0.5352], ["O", 0.0885, 0.3461, 0.3324], ["O", 0.0279, 0.6185, 0.3572], ["O", 0.057, 0.3857, 0.7127], ["Ti", 0.613, 0.8507, 0.0082], ["Ge", 0.5237, 0.5771, 0.5347], ["Ti", 0.3162, 0.3774, 0.0758], ["O", 0.1591, 0.8227, 0.8157], ["Ti", 0.58, 0.4191, 0.0164], ["O", 0.6663, 0.398, 0.7175], ["Ge", 0.617, 0.1993, 0.393], ["Ge", 0.8499, 0.6894, 0.6957], ["Ge", 0.6486, 0.5304, 0.7698], ["O", 0.4732, 0.3005, 0.0422], ["O", 0.3395, 0.7184, 0.7095], ["O", 0.1435, 0.0654, 0.0204], ["O", 0.7212, 0.289, 0.3562], ["Ge", 0.1226, 0.9431, 0.0861], ["O", 0.7386, 0.2036, 0.1369], ["O", 0.9476, 0.6398, 0.5998], ["O", 0.0134, 0.458, 0.9248], ["Ge", 0.2358, 0.7029, 0.81], ["O", 0.3585, 0.111, 0.9693], ["O", 0.0438, 0.2105, 0.8713], ["O", 0.64, 0.0747, 0.3274], ["Ti", 0.0188, 0.8714, 0.781], ["O", 0.2006, 0.1426, 0.3357], ["Ge", 0.4326, 0.3854, 0.3984], ["O", 0.2978, 0.3444, 0.4336], ["O", 0.4951, 0.268, 0.3435], ["Ge", 0.7173, 0.2986, 0.8079], ["O", 0.6012, 0.1145, 0.9434], ["O", 0.7825, 0.5868, 0.7677], ["O", 0.144, 0.5103, 0.5495], ["Ti", 0.7405, 0.0792, 0.0605], ["Ge", 0.8803, 0.8561, 0.1023], ["Ge", 0.0728, 0.0745, 0.3149], ["Ge", 0.3356, 0.7586, 0.0552], ["O", 0.2917, 0.4192, 0.7219], ["O", 0.4101, 0.4932, 0.3051], ["O", 0.5091, 0.4383, 0.5114], ["Ti", 0.065, 0.6282, 0.5055], ["O", 0.3975, 0.6424, 0.4969], ["Ge", 0.0652, 0.4644, 0.0638], ["Ge", 0.9928, 0.298, 0.2315], ["O", 0.9275, 0.1169, 0.6555], ["O", 0.4819, 0.9066, 0.3211], ["O", 0.6543, 0.4208, 0.1524], ["O", 0.1709, 0.7297, 0.5314], ["O", 0.3479, 0.8649, 0.5206], ["O", 0.9321, 0.7753, 0.2123], ["O", 0.515, 0.0586, 0.7186], ["O", 0.7148, 0.1663, 0.7604], ["Ge", 0.3133, 0.7369, 0.5653], ["Ge", 0.4748, 0.1899, 0.948], ["O", 0.2492, 0.3017, 0.9614], ["O", 0.7523, 0.7629, 0.6146], ["O", 0.8664, 0.2974, 0.8128], ["O", 0.7598, 0.8005, 0.0362], ["O", 0.6733, 0.3256, 0.9436], ["Ti", 0.6758, 0.6746, 0.3129], ["O", 0.4373, 0.4906, 0.0759], ["Ge", 0.9393, 0.6375, 0.2413], ["Ti", 0.9152, 0.125, 0.8102], ["O", 0.4039, 0.241, 0.6046], ["O", 0.6111, 0.9218, 0.882], ["O", 0.2902, 0.3046, 0.2014], ["O", 0.7399, 0.9695, 0.7221], ["O", 0.2483, 0.1733, 0.776], ["O", 0.624, 0.1805, 0.5385], ["O", 0.0948, 0.9621, 0.2303], ["Ti", 0.6172, 0.9432, 0.2672], ["O", 0.4677, 0.2666, 0.8233], ["O", 0.9956, 0.0057, 0.8349], ["Ge", 0.9435, 0.0107, 0.5593], ["O", 0.0056, 0.8748, 0.0246], ["Ge", 0.7411, 0.3233, 0.2157], ["O", 0.2089, 0.4859, 0.0786], ["O", 0.9869, 0.5677, 0.1235], ["O", 0.4764, 0.7924, 0.034], ["O", 0.8321, 0.9845, 0.1445], ["O", 0.8147, 0.963, 0.5037], ["Ge", 0.6392, 0.0449, 0.8035], ["Ge", 0.7224, 0.8994, 0.5959], ["Ti", 0.2142, 0.1609, 0.9264], ["Ge", 0.2205, 0.2815, 0.3284], ["O", 0.006, 0.9013, 0.6324], ["Ge", 0.0037, 0.3449, 0.8399], ["O", 0.8735, 0.3791, 0.229], ["O", 0.0291, 0.0407, 0.4479], ["O", 0.4352, 0.063, 0.4846], ["O", 0.1467, 0.5968, 0.7731], ["O", 0.3366, 0.6779, 0.1771], ["O", 0.8188, 0.0868, 0.936], ["Ge", 0.4981, 0.1343, 0.5957], ["O", 0.6162, 0.9667, 0.1103], ["O", 0.9721, 0.1606, 0.2489], ["Ge", 0.4628, 0.9271, 0.466], ["O", 0.0479, 0.3275, 0.1003], ["O", 0.9143, 0.7677, 0.7994]]}, "run_times": ["r²SCAN and HSE06 on the channel's crystal in our DFT code (8 atoms): 8 s on 16 vCPUs (Intel Xeon).", "melt, quench and vibrations of the glass with PET-MAD, 6 runs (111 atoms): 2,378 to 5,101 s each on 4 vCPUs (AMD EPYC).", "r²SCAN relaxation of the glass in our DFT code, 6 runs (111 atoms): 291 to 815 s each on 16 vCPUs (Intel Xeon).", "levels of the glass in our DFT code, once with HSE06 and twice with dielectric-dependent PBE0, 6 runs (111 atoms): 622 to 1,038 s each on 16 vCPUs (Intel Xeon).", "melt and quench of the insulator on the channel with PET-MAD, 10 runs (282 atoms): 1,176 to 2,653 s each on 16 vCPUs (AMD EPYC).", "r²SCAN relaxation of the stack in our DFT code, 10 runs (378 atoms): 269 to 548 s each on 16 vCPUs (Intel Xeon)."]}